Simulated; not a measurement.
{"formula": "Cs4KNaSb2", "space_group": "P-6m2", "property": "effective masses", "method": {"name": "r²SCAN+rVV10 without spin–orbit coupling or phonons, as the bare bands' conductivity masses, averaged over each edge's carriers at 300 K", "program": "The DFT code and BoltzTraP2 26.3.1", "known_error": "We have no test on bands as narrow as its holes', whose masses depend strongly on the functional, and whose real carriers often hop as small polarons, while in our tests the electrons' masses of 12 semiconductors were 8% off HSE06's."}, "notes": ["A carrier's mass is the harmonic mean over directions.", "The distance to the next band is the least at one k-point, among the states within 0.1 eV of the edge.", "Spin–orbit coupling on its heavy atoms can change the masses markedly.", "The remaining notes are on the crystal's structure and ground state.", "Without spin–orbit coupling, a narrow gap in r²SCAN+rVV10 of a compound of Sb, Te, Hg or Tl can be too wide as well as too narrow."], "values": {"electron_mass_mₑ": 0.21, "electron_masses_by_direction_mₑ": {"in the ab plane": 0.19, "along c": 0.24}, "electron_density_of_states_mass_mₑ": 0.2, "effective_density_of_conduction_states_at_300_K_per_cm3": 2.2e+18, "conduction_bottom_at": "Γ", "distance_to_the_next_conduction_band_eV": 1.45, "hole_mass_mₑ": 3.3, "hole_masses_by_direction_mₑ": {"in the ab plane": 2.7, "along c": 6.3}, "hole_density_of_states_mass_mₑ": 5.7, "effective_density_of_valence_states_at_300_K_per_cm3": 3.4e+20, "valence_top_at": "M", "distance_to_the_next_valence_band_eV": 0.04}, "structure": {"cell": {"a": 5.997, "c": 12.056}, "sites": [["Cs", "2g", 0, 0, 0.3358], ["Cs", "2h", "1/3", "2/3", 0.1654], ["K", "1e", "2/3", "1/3", 0], ["Na", "1f", "2/3", "1/3", 0.5], ["Sb", "1a", 0, 0, 0], ["Sb", "1d", "1/3", "2/3", 0.5]], "relaxed_in": "r²SCAN+rVV10", "starting_structure": "a calculated one from the Open Quantum Materials Database"}, "ground_state": {"method": "r²SCAN+rVV10", "program": "dft", "energy_above_hull_meV_per_atom": 20, "magnetic_order": "none"}, "run_times": {"this_property": ["r²SCAN+rVV10 single point with band energies, 3 runs (8 atoms, 81 k-points): from 10 s (bands at 24 k-points) to 18 s (bands at 13 k-points) on 4 vCPUs, summing to 41 s.", "r²SCAN+rVV10 single point with band energies, 3 runs (8 atoms, 81 k-points): from 19 s to 22 s (both of those: bands at 320 k-points) on 16 vCPUs (Intel Xeon), summing to 63 s.", "BoltzTraP2, band interpolation and Boltzmann transport (8 atoms, 6 bands, 151 irreducible k-points): 13 s on 4 vCPUs (AMD EPYC).", "Together these used 20 vCPU-minutes."]}}